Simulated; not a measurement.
{"formula": "AlF3", "space_group": "Im-3", "property": "effective masses", "method": {"name": "r²SCAN without spin–orbit coupling or phonons, as the bare bands' conductivity masses, averaged over each edge's carriers at 300 K", "program": "The DFT code and BoltzTraP2 26.3.1", "known_error": "We have no test on bands as narrow as its holes', whose masses depend strongly on the functional, and whose real carriers often hop as small polarons, while in our tests the electrons' masses of 12 semiconductors were 8% off HSE06's."}, "notes": ["The distance to the next band is the least at one k-point, among the states within 0.1 eV of the edge.", "The remaining notes are on the crystal's structure and ground state.", "The gap of a halide in r²SCAN is typically 25 to 35% too narrow, by our tests."], "structure": {"cell": {"a": 7.064}, "sites": [["Al", "8c", 0.25, 0.25, 0.25], ["F", "24g", 0, 0.2125, 0.2829]], "relaxed_in": "r²SCAN", "starting_structure": "a calculated one from the Open Quantum Materials Database"}, "values": {"electron_mass_mₑ": 0.56, "electron_density_of_states_mass_mₑ": 0.56, "effective_density_of_conduction_states_at_300_K_per_cm3": 1e+19, "conduction_bottom_at": "Γ", "distance_to_the_next_conduction_band_eV": 4.68, "hole_mass_mₑ": 5.4, "hole_density_of_states_mass_mₑ": 11, "effective_density_of_valence_states_at_300_K_per_cm3": 9.3e+20, "valence_top_at": "Γ", "distance_to_the_next_valence_band_eV": 0.0}, "ground_state": {"method": "r²SCAN", "program": "dft", "energy_above_hull_meV_per_atom": 0, "magnetic_order": "none"}, "notes_on_the_results": {"notes": ["Two bands meet at the valence top."]}, "run_times": {"this_property": ["r²SCAN single point with band energies, 2 runs (16 atoms, 4×4×4 k-mesh): 9 s (bands at 24 k-points) and 12 s (bands at 55 k-points) on 4 vCPUs (AMD EPYC).", "r²SCAN single point with band energies, 3 runs (16 atoms, 4×4×4 k-mesh): from 7 s to 11 s (both of those: bands at 320 k-points) on 16 vCPUs (AMD EPYC), summing to 28 s.", "BoltzTraP2, band interpolation and Boltzmann transport (16 atoms, 9 bands, 203 irreducible k-points): 8 s on 4 vCPUs (AMD EPYC).", "Together these used 9.4 vCPU-minutes."]}}